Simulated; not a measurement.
{"fragment": "CH3CH2NCH2", "formula": "C3H7N", "face": "Ni₂Al₃(10-11)", "about": "Part of a network of reactions for the thermal atomic layer deposition of Ni2Al3 on itself. The slab was cut from the crystal at rev-vdW-DF2's lattice (a = 4.023, c = 4.895 Å), and is 8.5 Å thick, with its lowest 56% of atoms held and Al outermost. In rev-vdW-DF2 it had the lowest surface energy of 27 endings of 9 low-index faces that aren't polar, each in its smallest cell, at chemical potentials midway between those of the film's equilibria with its two neighbouring solids. In rev-vdW-DF2's tests of this slab with Cl, CO and an adatom, a finer k-mesh than the energies' moved an energy of adsorption by up to 0.01 eV (0.9%), a wider cell (where the site was the same) by 0.01 eV (0.9%), and more held layers by 0.04 eV (2.9%), where the percentages are of those energies' mean size.", "method": "Plane-wave PAW DFT. rev-vdW-DF2 made the structures and vibrations, from starts that learned potentials proposed, and r²SCAN+rVV10, optB88-vdW and RPBE are single points on those structures. optB88-vdW is close kin to rev-vdW-DF2, so their agreement shows little, and RPBE has no dispersion, so it binds large fragments too weakly. A star marks what is adsorbed. Each fragment is alone in its cell on a clean face, where a film that grows is crowded and rough. Energies are electronic, with no zero-point energy unless they say so. The slab is Al60Ni30, with its lowest 50 atoms held, in a cell of 1.21 nm² by 27.5 Å, with a dipole correction. Its k-mesh is 2×2 shifted for structures and 3×3 for energies, which are extrapolated from a Gaussian smearing of 0.2 eV. Each energy had a search for lower electronic states. rev-vdW-DF2's also tested for a magnet, and the other methods have spin only where it found one. Free molecules and solids were relaxed in rev-vdW-DF2 too, in cells and meshes of their own, and each method has one cutoff for them and the slab. Atoms count as bonded within 1.22 times the sum of their covalent radii plus 0.1 Å, and hollows of different stacking aren't told apart. Wavenumbers are with the slab held still, so by the reduced mass the stretch of a bond to one of its atoms is too low, by up to about half where that atom is much the lighter.", "search": "The learned potential PET-MAD relaxed 112 starts, which were made by docking it at random sites. It then tried 64 changes to the lowest. Another learned potential relaxed 144 more starts. DFT relaxed 5 of the proposed structures.", "known_errors": ["Against 9 binding energies of H, O and small molecules on Ru, Rh and Ir, derived from measurements, the mean absolute error was 0.33 eV (29% of the mean size) in rev-vdW-DF2, 0.49 (43%) in r²SCAN+rVV10, 0.33 (29%) in optB88-vdW and 0.29 (25%) in RPBE. In rev-vdW-DF2, all of them were too strong. RPBE's error is mostly that of NH₃ and two alkanes, which it binds too weakly or not at all. In rev-vdW-DF2, 7 differences between them of over 0.2 eV (0.61 on average) were 25% off, and 100% had the right sign. So rev-vdW-DF2 missed our pass mark (0.2 eV and 25%, with differences under 50% off and 85% right in sign). Trends between faces are barely tested. No measured case had a halogen, a precursor or a large ligand, or was on Mo or a compound.", "A random 75 early fragments were searched again, about three times as hard and from another seed. In rev-vdW-DF2 that found a state over 0.1 eV lower (3% of a mean formation energy) in 6 of them, by at most 0.8 eV. The larger ones among them had had about 50 to 65 starts on PET-MAD, where later ones have 112."], "adsorption_energy_eV": {"reaction": "CH3CH2NCH2(g) → CH3CH2NCH2*", "rev-vdW-DF2": -2.57, "r²SCAN+rVV10": -2.72, "optB88-vdW": -2.65, "RPBE": -1.7, "range": "1.02 eV, 42% of their mean size (0.15 eV without RPBE)", "signs": "agree"}, "formation_energy_eV": {"reaction": "3 CH4(g) + NH3(g) → CH3CH2NCH2* + 4 H2(g)", "rev-vdW-DF2": 1.1, "r²SCAN+rVV10": 1.41, "optB88-vdW": 0.96, "RPBE": 2.33, "range": "1.37 eV, 94% of their mean size (0.45 eV without RPBE)", "signs": "agree"}, "desorption": {"about": "Whole, by detailed balance with an ideal gas, assuming that every collision sticks with no barrier, on 15 sites a nm². It may react sooner. The adsorbate's atoms vibrate harmonically on a rigid slab, with imaginary modes and those under 50 cm⁻¹ raised to that, which understates the entropy of what is loosely bound.", "°C": [200, 300, 400], "rev-vdW-DF2_zero_point_change_on_adsorbing_eV": 0.03, "free_energy_of_adsorption_at_10_Pa_eV": {"rev-vdW-DF2": [-1.19, -0.91, -0.63], "r²SCAN+rVV10": [-1.34, -1.06, -0.78], "optB88-vdW": [-1.27, -0.99, -0.71], "RPBE": [-0.32, -0.04, 0.24]}, "log10_rate_constant_per_s": {"rev-vdW-DF2": [-8.6, -4.0, -0.8], "r²SCAN+rVV10": [-10.2, -5.3, -1.9], "optB88-vdW": [-9.5, -4.7, -1.4], "RPBE": [0.6, 3.6, 5.7], "range": [10.8, 8.9, 7.6], "range_without_RPBE": [1.6, 1.3, 1.1]}}, "in_rev-vdW-DF2": {"bonded": "C to 1 Al; N to 2 Al", "bonds_to_the_slab_Å": {"C1–Al(s)": [2.08], "N4–Al(s)": [1.98, 2.09]}, "own_bonds_Å": {"C1–N4": 1.51, "N4–C5": 1.48, "C5–C8": 1.52}, "bader_charge_e": -1.56, "bader_charges_e": {"C1": -0.35, "N4": -1.47, "C5": 0.32, "C8": 0.02}, "work_function_eV": {"clean": 3.87, "with_it": 3.63}, "largest_move_of_a_slab_atom_Å": 0.41, "wavenumbers_cm-1": "71 87 154 171 218 255 287 373 485 589 629 773 834 907 1040 1068 1090 1146 1157 1275 1325 1358 1402 1424 1435 1450 2868 2876 2910 2919 2930 2996 3017", "poses_and_their_eV_above_it_on_the_structures_mesh": [["C to 1 Al; N to 2 Al", 0.0], ["C to 1 Al; N to 2 Al", 0.03], ["C to 1 Al; N to 2 Al", 0.18], ["C to 1 Al; N to 2 Al", 0.25], ["C to 1 Al; N to 2 Al", 0.36]], "structure_Å": "C1 0.00 0.00 1.96; H2 0.63 0.71 2.52; H3 -0.84 -0.28 2.63; N4 0.76 -1.25 1.62; C5 1.05 -2.09 2.81; H6 0.11 -2.29 3.35; H7 1.41 -3.07 2.44; C8 2.09 -1.49 3.75; H9 1.75 -0.53 4.16; H10 3.04 -1.31 3.22; H11 2.29 -2.17 4.59; Al(s) -0.74 0.84 0.21; Al(s) -0.23 -2.01 0.09; Al(s) 2.32 -1.12 0.23"}, "run_times": ["a search for a fragment's poses with the learned potential PET-MAD (101 atoms): 798 s on 16 vCPUs (Intel Xeon).", "relaxations with a learned potential, and not DFT (101 atoms): 31 s on one shared H100.", "rev-vdW-DF2 relaxation of a slab, 6 runs (90 to 101 atoms): 31 to 202 s each on 16 vCPUs (AMD EPYC, Intel Xeon).", "rev-vdW-DF2 single point on a slab, with a search for lower electronic states, 3 runs (90 to 101 atoms): 22 to 587 s each on 16 vCPUs (AMD EPYC, Intel Xeon).", "r²SCAN+rVV10 single point on a slab, with a search for lower electronic states, 2 runs (90 to 101 atoms): 168 to 209 s each on 16 vCPUs (Intel Xeon).", "optB88-vdW single point on a slab, with a search for lower electronic states, 2 runs (90 to 101 atoms): 81 to 123 s each on 16 vCPUs (Intel Xeon).", "RPBE single point on a slab, with a search for lower electronic states, 2 runs (90 to 101 atoms): 40 to 205 s each on 16 vCPUs (AMD EPYC, Intel Xeon).", "rev-vdW-DF2 force constants of an adsorbate by finite differences in the DFT code, 2 runs (101 atoms): 562 to 577 s each on 16 vCPUs (AMD EPYC)."]}